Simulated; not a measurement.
{"material": "amorphous As₅₀Sb₁₂Sn₈Te₃₀", "nominal_atomic_percent": {"As": 50.0, "Sb": 12.0, "Sn": 8.0, "Te": 30.0}, "how_its_cells_were_made": "A learned potential (a NEP) cooled 6 melts of about 100 atoms (starting temperature 1200 K) at 0.7 K/ps, under 0.3 GPa, and another, PET-MAD, annealed them. VASP, in r²SCAN+rVV10 without spin, then relaxed each glass's atoms and volume at 0 K. The melts were cooled under a load, which was chosen to bring six trial glasses near their measured densities. So fast a quench leaves more disorder than a real glass has, and the composition may really crystallise or unmix.", "cell": "Number 6 of 6. One cell's values scatter about the glass's.", "atoms_in_the_cell": {"As": 50, "Sb": 12, "Sn": 8, "Te": 30}, "structure": {"method": "A learned potential's quench, last relaxed in r²SCAN+rVV10 by our DFT code.", "cubic_cell_side_angstrom": 14.369, "positions_angstrom": {"As": [[12.4, 10.59, 2.94], [0.32, 10.44, 13.54], [14.36, 2.67, 6.31], [11.72, 14.15, 9.15], [12.81, 6.98, 2.45], [8.23, 12.92, 2.76], [11.84, 13.27, 12.59], [2.06, 0.44, 9.34], [4.65, 1.33, 11.75], [9.29, 10.16, 5.55], [2.18, 9.55, 10.52], [10.51, 8.42, 0.21], [13.46, 14.09, 10.9], [9.85, 2.09, 3.54], [5.34, 7.16, 10.8], [11.53, 4.96, 1.68], [3.88, 13.26, 10.1], [13.32, 13.1, 0.16], [3.9, 6.16, 12.58], [4.67, 9.55, 10.85], [5.01, 9.87, 8.4], [10.49, 13.66, 2.24], [1.21, 8.37, 12.54], [4.8, 9.46, 5.18], [12.5, 5.29, 13.67], [3.28, 11.65, 8.29], [3.39, 8.34, 13.66], [2.32, 1.94, 11.27], [3.51, 5.04, 6.1], [7.28, 7.6, 12.34], [3.58, 1.95, 8.07], [12.85, 7.63, 0.02], [13.52, 13.76, 7.46], [14.04, 2.16, 13.33], [3.85, 1.05, 14.12], [1.72, 11.63, 11.83], [6.84, 11.52, 8.6], [7.5, 11.71, 6.18], [1.57, 0.52, 13.13], [9.04, 2.73, 1.3], [11.41, 11.75, 0.99], [10.92, 8.6, 2.71], [10.09, 0.79, 0.08], [14.24, 11.85, 10.21], [5.22, 13.42, 8.1], [2.07, 3.95, 7.84], [3.98, 3.01, 4.68], [4.48, 13.52, 4.92], [2.53, 1.46, 5.94], [5.8, 11.5, 4.2]], "Sb": [[7.54, 0.87, 4.13], [12.35, 10.72, 11.82], [4.91, 12.77, 13.61], [14.33, 3.92, 3.95], [14.14, 7.22, 7.52], [9.72, 5.9, 8.68], [2.1, 12.72, 5.86], [11.08, 12.06, 4.85], [7.54, 13.66, 0.21], [12.72, 4.68, 7.49], [3.24, 14.07, 2.56], [10.74, 2.67, 11.04]], "Sn": [[10.74, 9.66, 7.83], [1.06, 10.42, 2.2], [6.44, 9.95, 13.55], [7.52, 3.55, 12.97], [14.28, 5.89, 11.2], [5.14, 8.0, 2.91], [8.37, 6.7, 4.65], [7.05, 1.67, 9.04]], "Te": [[1.42, 6.15, 4.88], [2.29, 3.04, 2.63], [6.54, 3.31, 6.61], [11.75, 7.67, 5.83], [9.32, 6.23, 1.11], [8.43, 8.54, 9.2], [10.39, 11.98, 9.72], [6.02, 5.43, 3.52], [5.55, 3.69, 10.81], [10.19, 4.4, 4.74], [8.51, 0.89, 11.81], [12.83, 1.23, 1.15], [2.21, 9.87, 5.18], [12.52, 7.94, 9.83], [0.59, 4.43, 14.27], [13.58, 3.38, 9.83], [6.42, 2.15, 1.26], [9.69, 2.76, 8.41], [2.6, 7.45, 1.62], [9.6, 5.31, 11.54], [2.28, 6.15, 9.38], [3.94, 11.44, 1.55], [7.09, 5.95, 7.47], [13.24, 11.28, 6.64], [8.68, 11.58, 12.98], [12.45, 0.78, 5.54], [7.4, 9.31, 1.85], [8.68, 14.04, 6.59], [0.64, 13.28, 3.28], [6.06, 6.1, 14.15]]}}, "density": {"method": "The volume that VASP's r²SCAN+rVV10 gave after the learned potential's quench.", "known_error": "It was about 4% under the measured density in 32 chalcogenide glasses and films.", "g_per_cm3": 5.59}, "thermal_conductivity": {"method": "Calculated by the harmonic theory of Allen and Feldman, in r²SCAN+rVV10 without spin, by our plane-wave PAW DFT code. That relaxed the cell's atoms again at its volume, to 0.003 eV/Å, and found its force constants by perturbation theory, at 300 eV and Γ. They were interpolated to 4×4×4 wavevectors. The long-ranged forces of the Born charges are left out in this cell, where the filled and empty levels at that k-point, which may be a defect's, lie within 0.5 eV, and the levels there are smeared by 0.05 eV. A mode's diffusivity sums its couplings to the others by the heat flux, and we gave that sum's delta function a Gaussian's standard deviation of 0.34 meV, which is four spacings of the lower half of the modes. The modes have Bose–Einstein statistics, and the structure is frozen at every temperature. Anharmonicity, the long free paths of sound waves, any electrons' heat and a film's interfaces are left out.", "known_error": "It usually reads low, and it failed its check on changes. For about 35 chalcogenide glasses and films at room temperature, it gave a median of about 0.75 of the measured value, and 0.6 to 1.15 for eight in ten. Most bulk selenides read about 0.7, as did Ge₂Sb₂Te₅, the best-measured film, while one laboratory's films and two Te-rich glasses mostly read high. It followed the changes among bulk Ge–Ga–Se glasses, but among like tellurides it did worse than assuming none. Other temperatures are unchecked, and many such glasses soften or crystallise below 600 K.", "at_300_k_w_per_m_k": 0.154, "along_x_y_and_z_at_300_k_w_per_m_k": [0.144, 0.147, 0.17], "by_temperature_w_per_m_k": {"100 K": 0.143, "150 K": 0.15, "200 K": 0.152, "250 K": 0.153, "300 K": 0.154, "400 K": 0.155, "500 K": 0.155, "600 K": 0.155}}, "run_times": ["r²SCAN+rVV10 relaxation, perturbation theory and Allen–Feldman sums in our DFT code (100 atoms): 948 s on 16 vCPUs (AMD EPYC)."]}